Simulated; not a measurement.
{"material": "amorphous Si₇₉Ca₂₁ oxynitride with 32% N", "family": "silicate glasses and oxynitrides", "design": {"base": "Si", "second": "Ca", "second_percent": 21, "third": null, "third_percent": 0, "fourth": null, "fourth_percent": 0, "nitrogen": 32}, "nominal_atomic_percent": {"Ca": 8.26, "N": 19.42, "O": 41.26, "Si": 31.06}, "method": "One cell of this glass, which learned potentials quenched from the melt and DFT then relaxed. One cell's values scatter about the glass's. Springs kept the hot anions from pairing. So fast a quench leaves more disorder than a real glass has, and the composition may really crystallise or unmix. VASP then calculated the cells in r²SCAN+rVV10 at one k-point, without spin. A learned potential proposes how the ions follow a strain or a field, and directions in which it slides are pinned. That can leave one cell's modulus a fifth too high. The moduli are Voigt's averages, an upper bound. Neighbours are counted within 1.32 times the cation's usual distance to its three nearest anions, and their means are over the cations. The mean bond length averages each kind of bond's median. The formation energy is from the elements' crystals and molecules, with no correction. The electrons' responses are plain r²SCAN's. The spectrum is of independent electrons on a finer mesh, with the empty bands raised by HSE06's shift. Tauc's line is fitted where α is 30,000 to 200,000 per cm, and no gap is given where it ends well below the cells' lowest transitions. The index is at 633 nm, from ε∞ in a finite field, with that spectrum's dispersion.", "check_against_measurements": {"summary": "Against measurements on dense films and bulk glasses of oxides and oxynitrides, this method's mean error, and its root-mean-square error in a change, were: density 1% low and 5% (45 cases); Young's modulus 18% low and 21% (29 cases); index 1% high and 3% (34 cases); dielectric constant κ 3% low and 37% (76 cases); Tauc gap 13% low and 23% (31 cases, and 1 with no value). Over amorphous materials of all sorts, they were 1% high and 2% for 50 bond lengths, and 1% high and 13% for 53 coordination numbers. No formation energy or thermal conductivity was compared.", "properties": {"density": {"bar": "met", "least_change_taken_as_resolved": "12%"}, "Young's modulus": {"bar": "missed, with an error in a change of 21% (23% among films), against a bar of 11% and 64% for predicting no change", "least_change_taken_as_resolved": "26%"}, "refractive index": {"bar": "missed, with an error in a change of 4.1% among films, against a bar of 3.5% and 19% for predicting no change", "least_change_taken_as_resolved": "7%"}, "dielectric constant κ": {"bar": "missed, with an error in a change of 37% (45% among films), against a bar of 15% and 90% for predicting no change", "least_change_taken_as_resolved": "57%"}, "Tauc gap": {"bar": "missed, with an error in a change of 23%, against a bar of 9% and 39% for predicting no change", "least_change_taken_as_resolved": "26%"}, "mean bond length": {"bar": "missed, with an error in a change of 2.7% among films, against a bar of 2% and 22% for predicting no change", "least_change_taken_as_resolved": "4%"}, "mean coordination number": {"bar": "missed, with an error in a change of 13% (15% among films), against a bar of 10% and 69% for predicting no change", "least_change_taken_as_resolved": "17%"}}}, "atoms_in_the_cell": {"Ca": 9, "N": 20, "O": 43, "Si": 32}, "density_g_per_cm3": 2.857, "youngs_modulus_gpa": 121.853, "mean_coordination": 4.537, "mean_bond_length_angstrom": 1.919, "formation_energy_ev_per_atom": -2.419, "static_dielectric_constant": 8.339, "refractive_index": 1.74, "tauc_gap_ev": 5.707, "bulk_modulus_gpa": 90.635, "shear_modulus_gpa": 47.751, "electronic_dielectric_constant": 2.969, "hse06_gap_between_levels_at_gamma_ev": 4.73, "failures": [], "structure_from_the_learned_potential": {"cubic_cell_side_angstrom": 10.894, "positions_angstrom": {"Ca": [[7.404, 6.65, 6.625], [10.801, 0.866, 0.075], [3.877, 1.834, 5.525], [3.063, 10.705, 2.929], [0.659, 2.48, 6.019], [6.154, 4.316, 4.039], [1.069, 8.703, 0.231], [9.801, 5.637, 4.472], [5.706, 1.798, 10.072]], "N": [[1.146, 7.758, 2.649], [4.72, 4.897, 10.236], [2.196, 4.147, 9.058], [9.884, 6.9, 6.596], [3.442, 6.356, 1.499], [9.296, 4.876, 0.12], [3.152, 6.633, 5.676], [4.212, 1.266, 0.872], [3.562, 8.369, 7.853], [2.74, 3.601, 0.906], [9.945, 3.241, 4.271], [7.348, 10.519, 6.053], [8.285, 0.047, 8.765], [1.88, 10.594, 7.376], [9.316, 6.78, 2.24], [7.736, 1.978, 4.22], [10.078, 9.408, 1.787], [9.958, 9.747, 6.949], [6.361, 7.327, 1.525], [3.638, 10.361, 9.759]], "O": [[9.022, 2.783, 9.363], [10.655, 7.113, 10.602], [4.036, 5.688, 7.835], [0.259, 3.189, 10.568], [4.64, 3.073, 8.32], [4.626, 10.718, 7.133], [2.765, 3.705, 5.664], [9.055, 2.248, 6.649], [6.944, 3.715, 10.72], [9.908, 0.951, 2.652], [6.608, 4.679, 8.163], [0.677, 5.406, 1.517], [4.428, 7.767, 3.486], [8.488, 0.23, 0.597], [3.234, 9.459, 4.994], [2.05, 5.281, 3.648], [8.575, 2.766, 1.701], [1.004, 8.719, 5.62], [0.754, 5.101, 5.992], [7.971, 4.493, 5.605], [7.987, 8.696, 10.56], [1.673, 0.547, 4.878], [1.469, 6.672, 7.917], [5.423, 8.132, 10.064], [6.191, 10.516, 10.534], [7.492, 8.519, 7.734], [7.225, 6.535, 4.101], [5.416, 8.452, 5.738], [3.571, 2.039, 3.338], [0.276, 10.054, 9.553], [5.511, 0.107, 4.618], [4.294, 9.077, 1.224], [9.774, 8.299, 4.371], [7.198, 6.271, 9.997], [1.864, 10.788, 1.014], [2.066, 1.62, 10.033], [10.379, 4.835, 8.38], [4.872, 3.925, 1.984], [7.014, 2.098, 8.064], [7.74, 10.444, 3.167], [10.544, 1.218, 8.101], [7.419, 4.971, 2.126], [5.676, 3.185, 5.933]], "Si": [[3.982, 7.975, 5.031], [9.144, 2.282, 3.151], [7.607, 6.592, 2.552], [7.82, 10.274, 10.26], [0.149, 5.941, 7.349], [3.943, 4.83, 0.877], [6.061, 3.256, 7.462], [2.938, 0.575, 0.012], [8.782, 1.672, 8.189], [3.02, 6.919, 7.431], [3.807, 2.577, 1.862], [7.185, 0.369, 4.482], [1.877, 3.237, 10.358], [3.363, 9.946, 8.073], [8.279, 9.842, 7.379], [8.593, 3.048, 5.333], [10.016, 4.017, 9.73], [5.675, 10.047, 6.042], [2.285, 5.168, 5.243], [3.755, 4.451, 8.819], [6.802, 7.621, 10.759], [10.238, 6.127, 0.841], [10.341, 8.39, 5.938], [4.856, 9.54, 10.609], [6.345, 4.939, 9.772], [4.647, 7.578, 1.907], [8.09, 4.085, 0.948], [10.394, 8.155, 2.807], [9.007, 10.562, 2.115], [1.807, 6.262, 2.355], [1.859, 10.082, 5.715], [0.222, 10.56, 8.046]]}}, "structure_relaxed_by_dft": {"cubic_cell_side_angstrom": 10.899, "positions_angstrom": {"Ca": [[7.411, 6.648, 6.633], [10.805, 0.882, 0.042], [3.89, 1.843, 5.502], [3.046, 10.716, 2.934], [0.666, 2.493, 6.013], [6.163, 4.326, 4.037], [1.055, 8.714, 0.263], [9.8, 5.645, 4.487], [5.729, 1.773, 10.048]], "N": [[1.139, 7.753, 2.672], [4.713, 4.921, 10.231], [2.197, 4.131, 9.025], [9.894, 6.907, 6.602], [3.44, 6.371, 1.5], [9.294, 4.878, 0.125], [3.142, 6.646, 5.681], [4.219, 1.28, 0.854], [3.585, 8.366, 7.865], [2.744, 3.611, 0.886], [9.946, 3.256, 4.269], [7.343, 10.523, 6.048], [8.273, 0.052, 8.77], [1.87, 10.572, 7.397], [9.319, 6.785, 2.24], [7.738, 1.977, 4.23], [10.088, 9.413, 1.796], [9.955, 9.757, 6.957], [6.36, 7.336, 1.534], [3.644, 10.367, 9.762]], "O": [[9.016, 2.791, 9.369], [10.701, 7.088, 10.61], [4.048, 5.679, 7.816], [0.262, 3.204, 10.566], [4.662, 3.075, 8.325], [4.613, 10.726, 7.129], [2.766, 3.705, 5.669], [9.104, 2.24, 6.651], [6.935, 3.707, 10.72], [9.913, 0.952, 2.661], [6.612, 4.688, 8.167], [0.676, 5.396, 1.544], [4.426, 7.775, 3.491], [8.504, 0.231, 0.592], [3.226, 9.469, 4.999], [2.086, 5.274, 3.647], [8.558, 2.755, 1.703], [1.0, 8.722, 5.627], [0.76, 5.112, 5.989], [7.984, 4.491, 5.638], [7.996, 8.694, 10.566], [1.666, 0.558, 4.901], [1.483, 6.666, 7.92], [5.423, 8.129, 10.069], [6.197, 10.511, 10.559], [7.487, 8.523, 7.73], [7.236, 6.523, 4.109], [5.413, 8.461, 5.736], [3.554, 2.037, 3.321], [0.271, 10.037, 9.574], [5.502, 0.111, 4.61], [4.295, 9.085, 1.229], [9.766, 8.301, 4.38], [7.204, 6.267, 10.023], [1.865, 10.802, 1.013], [2.052, 1.619, 10.035], [10.384, 4.831, 8.375], [4.871, 3.935, 1.984], [7.033, 2.106, 8.032], [7.735, 10.452, 3.156], [10.546, 1.206, 8.156], [7.422, 4.975, 2.122], [5.67, 3.208, 5.921]], "Si": [[3.977, 7.985, 5.035], [9.146, 2.286, 3.155], [7.612, 6.594, 2.555], [7.829, 10.274, 10.265], [0.153, 5.946, 7.352], [3.941, 4.845, 0.869], [6.072, 3.271, 7.45], [2.943, 0.581, 0.005], [8.794, 1.672, 8.194], [3.034, 6.92, 7.436], [3.805, 2.589, 1.848], [7.181, 0.368, 4.479], [1.88, 3.244, 10.342], [3.361, 9.944, 8.08], [8.27, 9.852, 7.381], [8.604, 3.045, 5.343], [10.014, 4.024, 9.734], [5.672, 10.055, 6.041], [2.293, 5.174, 5.246], [3.761, 4.45, 8.814], [6.804, 7.625, 10.77], [10.246, 6.118, 0.851], [10.339, 8.399, 5.945], [4.855, 9.537, 10.613], [6.34, 4.944, 9.777], [4.646, 7.584, 1.913], [8.085, 4.078, 0.943], [10.392, 8.158, 2.819], [9.012, 10.57, 2.115], [1.813, 6.262, 2.365], [1.853, 10.086, 5.727], [0.216, 10.547, 8.065]]}}, "run_times": ["melt and quench on the learned potential PET-MAD-S 1.6, 6 runs (102 to 104 atoms): 4,209 to 10,156 s each on 4 vCPUs (AMD EPYC, Intel Xeon).", "r²SCAN+rVV10 relaxation in VASP, 6 runs (102 to 104 atoms): 443 to 1,367 s each on 16 vCPUs (AMD EPYC, Intel Xeon).", "r²SCAN response to a field in VASP, 4 runs (102 to 104 atoms): 739 to 1,281 s each on 16 vCPUs (AMD EPYC, Intel Xeon).", "r²SCAN+rVV10 force constants in VASP, 4 runs (102 to 104 atoms): 474 to 710 s each on 16 vCPUs (AMD EPYC, Intel Xeon).", "r²SCAN+rVV10 elastic constants in VASP, 6 runs (102 to 104 atoms): 681 to 1,133 s each on 16 vCPUs (AMD EPYC, Intel Xeon).", "HSE06 levels in VASP, 4 runs (102 to 104 atoms): 100 to 192 s each on 16 vCPUs (AMD EPYC, Intel Xeon).", "r²SCAN optical spectrum in VASP, 4 runs (102 to 104 atoms): 403 to 828 s each on 16 vCPUs (AMD EPYC, Intel Xeon)."]}